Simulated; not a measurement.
{"property": "adsorption energy", "adsorbate": "HfCl4", "adsorbate_name": "hafnium tetrachloride", "adsorbate_formula": "Cl4Hf", "surface": "α-cristobalite SiO₂(101) with 4.9 single silanols per nm²", "series": ["Adsorption of compounds of Hf on α-cristobalite SiO₂(101) with 4.9 single silanols per nm², changing the ligands", "Adsorption of the compounds MCl4 on α-cristobalite SiO₂(101) with 4.9 single silanols per nm², changing the central atom M", "Adsorption of HfCl4 on hydroxylated crystalline oxides, changing the oxide", "Adsorption of HfCl4 on hydroxylated SiO₂, changing its form and face", "Adsorption of HfCl4 on the metals, nitrides and oxides that meet in selective deposition, changing the surface", "Adsorption of HfCl4 on α-cristobalite SiO₂(101), changing how the surface is ended"], "definition": "The energy of the slab with one adsorbate, less those of the relaxed clean slab and the free adsorbate, so that a negative one means binding. It has no zero-point, thermal or spin–orbit term.", "method": "Plane-wave PAW DFT, with a dipole correction and Gaussian smearing of 0.01 eV, extrapolated to none. r²SCAN+rVV10 relaxed the slabs at a cutoff of 570 eV with the Γ point. rev-vdW-DF2, RPBE-D3, HSE06-D3 and ωB97M-V are self-consistent single points on those structures, at 510 eV (570 for ωB97M-V). D3 is the dftd3 library's, with zero damping for RPBE and Becke–Johnson damping for HSE06. The free adsorbate is in a box, at Γ. The DFT code's cutoffs are the middle of a smooth edge, and its single points have its search for lower electronic states. The slab's runs have no spin, and that with the adsorbate was tested for a magnetic state.", "slab": "The slab was cut from the bulk crystal, with two sheets of tetrahedra. Its lowest layers are held at the bulk's places, and their cut bonds are capped with H. Its top was annealed with the learned potential PET-MAD-S 1.6, and r²SCAN+rVV10 then chose among several forms. Its cell has 64 O, 32 Si and 16 H, and one adsorbate on one side, which is 0.61 per nm².", "search": "The learned potential PET-MAD with D3 and another learned potential proposed poses from 208 starts and 72 further moves. DFT took a few steps in 10 trials, and went on to relax 4. The search was for the whole molecule, and didn't look for its reactions, whose products may lie much lower. Starts were put in contact, so a barrier may lie between the gas and a structure here.", "known_errors": "Against 14 measured energies of small molecules on hydroxylated silica, r²SCAN+rVV10 failed our check. It missed them by 0.51 eV on average (95% of their mean), mostly binding too strongly, and changes between like cases by 0.30 eV (326%). The other methods' errors in the energies were 83% in rev-vdW-DF2, 78% in RPBE-D3, 101% in HSE06-D3 and 93% in ωB97M-V. All but one of those cases set a powder against the best site of a small patch of glass, which has deep hollows and strained Si. They leave out additions across a Si–O bond, by a rule made after the first results. On quartz, the one crystal, r²SCAN+rVV10's error was 5%. None of those adsorbates had Cl or Hf. In 76 adsorptions of molecules on silicon and, less often, its oxide and nitride, mostly weak ones, the mean differences from our values corrected to CCSD(T) were 8% (0.05 eV) for r²SCAN+rVV10, 10% for rev-vdW-DF2, 12% for ωB97M-V, 15% for RPBE-D3 and 17% for HSE06-D3. In 70 random cases, two searches that were at least as thorough as this one differed by over 0.05 eV in five (by up to 1.2 eV, or about 50%), and in a sixth only one of them found a minimum with the molecule whole. So a lower structure is missed in a few per cent or more. In 25 cases, 1.3 to 2 times the area moved the energy by 0.02 eV on average (1%), and 0.19 at most. In 27 cases on nine crystalline faces, a slab half as thick again moved it by 0.01 eV on average (1%) and 0.08 at most, but on rutile TiO₂(110) the thickness moved it by up to 0.3 eV (12%).", "adsorption_energy_eV": {"r²SCAN+rVV10": -1.16, "rev-vdW-DF2": -0.86, "RPBE-D3": -0.65, "HSE06-D3": -1.22, "ωB97M-V": -1.26}, "agreement": "The 5 functionals agree on the sign. They span 0.61 eV, or 53% of r²SCAN+rVV10's value.", "log10_of_the_desorption_rate_per_s": {"about": "Only an estimate, which takes the binding energy for the barrier. Its prefactor of 1e16 per second is assumed, and could be off by two or three powers of ten. Each 0.1 eV of error in the energy is about another, and r²SCAN+rVV10 mostly binds too strongly, so the true rate is probably higher, and may lie outside the range. A reaction may come first.", "150 °C": {"r²SCAN+rVV10": 2, "range_over_the_functionals": [1, 8]}, "300 °C": {"r²SCAN+rVV10": 6, "range_over_the_functionals": [5, 10]}}, "in_r²SCAN+rVV10": {"geometry": {"about": "A bond here is a distance within 0.4 Å of the sum of two covalent radii, or 0.3 Å with H.", "binding": "Its Hf is bonded to 2 O of the surface. It accepts 2 hydrogen bonds.", "bonds_to_the_surface": {"adsorbate Hf (which had bonds to 4 Cl) to surface O (which had bonds to 1 H and 1 Si)": {"ang": [2.29], "bond_index_ICOBI": [0.31]}, "adsorbate Hf (which had bonds to 4 Cl) to surface O (which had bonds to 2 Si)": {"ang": [2.49], "bond_index_ICOBI": [0.2]}}, "hydrogen_bonds_ang": [{"surface O–H···Cl": 2.44}, {"surface O–H···Cl": 2.54}], "height_of_its_lowest_Cl_over_the_outermost_O_ang": 0.7, "its_most_changed_bonds_free_and_adsorbed_ang": {"Hf–Cl": [[2.3, 2.41], [2.3, 2.381], [2.3, 2.372], [2.3, 2.304]]}, "largest_move_in_the_slab_but_for_H_ang": {"O": 0.58}, "shortest_distance_to_its_periodic_images_ang": 9.57}, "parts_of_the_energy_eV": {"straining_the_slab": 0.59, "straining_the_adsorbate": 1.18, "joining_the_two_in_those_shapes": -2.93}, "rVV10's_term_within_the_whole_eV": -0.45, "bader_charges_e": {"net_on_the_adsorbate's_atoms": -0.05, "at_its_closest_bonds_before_and_after": {"surface O (which had bonds to 1 H and 1 Si)": [-1.45, -1.45], "adsorbate Hf (which had bonds to 4 Cl)": [2.39, 2.51], "surface O (which had bonds to 2 Si)": [-1.68, -1.67]}}, "dipole_of_the_free_adsorbate_debye": 0.01, "shift_of_the_vacuum_level_on_adsorption_eV": 0.42, "vibrations": {"about": "Harmonic and unscaled. The slab is fixed but for atoms bonded to the adsorbate (unless 6.5 or more times as heavy as their partner), so some modes are partly the slab's. The zero-point change is with all of it fixed. The adsorbed list has only modes with over 12% of their kinetic energy on the adsorbate, so it may lack the Hf–O stretching against the surface, in which mostly the slab's lighter atom moves. Modes against the surface are rough, and those under 100 cm⁻¹ aren't listed.", "free_per_cm": [398, 396, 396, 383, 103, 103, 103, 103, 103], "adsorbed_per_cm": [383, 345, 330, 316, 300, 161, 140, 132, 120, 105], "change_of_zero_point_energy_on_adsorption_eV": 0.02}, "other_relaxed_structures": [{"binding": "Its Hf is bonded to 2 O of the surface. It accepts 2 hydrogen bonds.", "closest_bonds": ["adsorbate Hf (which had bonds to 4 Cl) to surface O (which had bonds to 1 H and 1 Si), 2.28 Å", "adsorbate Hf (which had bonds to 4 Cl) to surface O (which had bonds to 2 Si), 2.48 Å"], "energy_from_the_same_zero_eV": -1.08}, {"binding": "Its Hf is bonded to 1 O of the surface. It accepts 2 hydrogen bonds.", "closest_bonds": ["adsorbate Hf (which had bonds to 4 Cl) to surface O (which had bonds to 1 H and 1 Si), 2.29 Å"], "energy_from_the_same_zero_eV": -1.01}], "structure": {"about": "In Å, from the slab's nearest atom, with z along the outward normal.", "cell_ang": [[12.857, 0.0, 0.0], [-2.052, 12.692, 0.0], [0.0, 0.0, 29.0]], "adsorbate": ["Hf 1.33 1.54 1.06", "Cl 0.71 0.71 3.11", "Cl 2.74 3.40 1.48", "Cl 3.21 0.13 0.64", "Cl -0.53 3.03 0.69"], "nearest_atoms_of_the_slab": ["O 0.00 0.00 0.00", "H 1.78 5.28 0.25", "O 1.26 1.48 -1.43", "H -3.05 2.92 0.49", "H 4.87 2.28 0.24", "H -0.76 -0.44 0.40", "Si -0.01 0.46 -1.60", "O -1.37 1.22 -1.94", "O -2.46 4.60 -1.50", "O 5.31 2.69 -0.52", "O 1.64 5.85 -0.52", "O 4.99 -1.83 -1.45", "O 3.73 1.54 -2.39", "H 5.27 5.10 0.02", "O 2.40 -1.93 -1.93", "O -3.83 2.84 -0.08", "O 0.03 4.70 -2.38", "O 2.41 3.77 -2.03", "Si 3.70 -2.81 -1.52", "O 3.33 -3.52 -0.11", "Si 2.30 2.24 -2.49", "Si 5.25 1.93 -1.95", "O 6.08 0.54 -1.96"]}}, "orbital_levels_from_the_vacuum_eV": {"about": "A thin slab's edges differ from a thick crystal's, and may be those of either face. An empty level within 1.2 eV of the vacuum is left out.", "r²SCAN+rVV10": {"clean_slab_over_the_whole_zone": {"highest_filled": -8.31, "lowest_empty": -1.59}, "free_adsorbate": {"highest_filled": -8.66, "lowest_empty": -2.77}, "with_the_adsorbate_on_the_mesh": {"highest_filled": -8.16, "lowest_empty": -3.02, "shares_of_those_on_the_adsorbate": [0.9, 0.9]}}, "HSE06": {"clean_slab_over_the_whole_zone": {"highest_filled": -9.17, "lowest_empty": -1.4}, "free_adsorbate": {"highest_filled": -9.29, "lowest_empty": -2.47}, "with_the_adsorbate_on_the_mesh": {"highest_filled": -8.78, "lowest_empty": -2.66, "shares_of_those_on_the_adsorbate": [0.92, 0.89]}}}, "runs_below": "They are those on the slab with its adsorbate, and any that ran out of memory. The references' had like inputs, and are left out with their warnings. The first steps were stopped after six on purpose, which the DFT code can call a failure.", "run_times": ["relaxations with a learned potential, and not DFT, 2 runs (117 atoms): 1 to 24 s each on one shared H100.", "anneals by molecular dynamics, and relaxations with a learned potential, and not DFT (117 atoms): 20 s on one shared H100.", "search for poses with the learned potential PET-MAD-S 1.6.0 and D3 (117 atoms): 1,110 s on 16 vCPUs (AMD EPYC).", "r²SCAN+rVV10 first steps from several poses in the DFT code, 3 runs (117 atoms): 126 to 253 s each on 8 vCPUs (AMD EPYC).", "r²SCAN+rVV10 relaxation, 4 runs (117 atoms): 30 to 235 s each on 8 vCPUs (AMD EPYC).", "r²SCAN+rVV10 forces at displaced structures, for vibrations, in the DFT code (117 atoms): 1,090 s on 8 vCPUs (AMD EPYC).", "r²SCAN+rVV10 single point, 2 runs (117 atoms): 138 to 199 s each on 8 vCPUs (AMD EPYC).", "run in the DFT code that needed more memory: 110 s on 8 vCPUs (AMD EPYC).", "r²SCAN+rVV10 single point (117 atoms): 66 s on 16 vCPUs (AMD EPYC).", "rev-vdW-DF2 and RPBE single points (117 atoms): 32 s on 8 vCPUs (AMD EPYC).", "HSE06 single point (117 atoms): 21 s on one H200.", "ωB97M-V single point (117 atoms): 28 s on one H100."]}